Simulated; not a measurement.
{"formula": "CaBiO3", "space_group": "C2/m", "property": "orbital make-up of the electronic states", "method": {"name": "r²SCAN, with Löwdin's projections of the states", "program": "our DFT code", "known_error": "In our tests on 61 crystals, our DFT code and VASP agreed within 0.05 eV on a centre and 1 point on a share nine times in ten, but another choice of orbitals often changes a share by 10 to 60% of itself, and typically moves a centre by 0.1 eV, or by 0.3 for an early metal's d and 0.7 for a metal's p."}, "notes": ["Our DFT code projects the states on free atoms' orbitals, made orthogonal by Löwdin's method, and our own script averages over energy, so counts and shares are approximate.", "A shell's centre is the mean energy of the middle 80% of its filled states, over all its element's atoms, and its marks are the means around their 10% and 90% points. Its count includes its share of the bonds, so a formally empty shell has one too.", "What a shell has below the lowest energy that is counted, as in the 2s bands of N, O and F, is left out, so its count can be short.", "Energies are from the valence-band top, and states are counted down to −12 eV, or −17 for Bi 6s. A shell may have gaps between its marks, so its centre is a mean and needn't be a level. Weight in a distant band can pull a mark far out, and the centre too.", "The shares of the highest filled and the lowest empty state are means over any states that are degenerate with them. Those within 0.3 eV can differ, since a flatter band nearby can outweigh that state.", "The rest of the states lies in shells that aren't named, such as most elements' outer s, or in no orbital, as between the atoms. Most metals' empty p shells aren't projected on, so their neighbours' counts and shares take in part of that weight.", "The empty d shell of Ca is projected on for the shares, and not for the counts.", "The d shell of Ca is wide enough to take in part of the neighbours' states, so its weight in the filled states can be too high.", "These states are calculated without spin–orbit coupling, which would split Bi 6p."], "structure": {"cell": {"a": 10.155, "b": 5.992, "c": 5.847, "beta": 123.99}, "sites": [["Ca", "4i", 0.2483, 0, 0.7111], ["Bi", "2a", 0, 0, 0], ["Bi", "2d", 0, 0.5, 0.5], ["O", "4i", 0.2677, 0, 0.1259], ["O", "8j", 0.0807, 0.2572, 0.3452]], "relaxed_in": "r²SCAN", "starting_structure": "a calculated one from the Alexandria database"}, "values": {"filled_shells": {"Bi 6s": {"electrons_per_atom": 1.4, "centre_eV": -8.89, "lower_mark_eV": -10.8, "upper_mark_eV": -1.3}, "Bi 6p": {"electrons_per_atom": 1.2, "centre_eV": -4.59, "lower_mark_eV": -6.0, "upper_mark_eV": -2.9}, "O 2p": {"electrons_per_atom": 5.1, "centre_eV": -2.86, "lower_mark_eV": -5.5, "upper_mark_eV": -1.5}}, "shares_within_0.3_eV_of_the_valence_band_top_percent": {"O 2p": 72, "Bi 6s": 21, "Ca 3d": 2, "Bi 6p": 1, "the rest": 3}, "shares_within_0.3_eV_of_the_conduction_band_bottom_percent": {"O 2p": 48, "Bi 6s": 28, "Bi 6p": 14, "Ca 3d": 2, "the rest": 8}, "shares_of_the_highest_filled_state_percent": {"O 2p": 74, "Bi 6s": 21, "Ca 3d": 1, "Bi 6p": 1, "the rest": 3}, "shares_of_the_lowest_empty_state_percent": {"O 2p": 47, "Bi 6s": 28, "Bi 6p": 16, "Ca 3d": 2, "the rest": 8}}, "ground_state": {"method": "r²SCAN", "program": "our DFT code", "energy_above_hull_meV_per_atom": 61, "magnetic_order": "none"}, "notes_on_the_results": {"notes": ["The remaining notes are on the crystal's structure and ground state.", "The crystal lies 61 meV per atom above another structure of this formula, one from OQMD in space group R3.", "At its size, the gap in r²SCAN is typically 20 to 40% too narrow, by our tests, and can be under half the real one."]}, "run_times": {"this_property": ["Our DFT code, r²SCAN single point with density of states, 2 runs (10 atoms, 6×6×6 k-mesh, 12×12×12 k-mesh for the density of states): 20 to 22 s each on 16 vCPUs (AMD EPYC).", "Of these, the runs added for the analysis of the shells (methods run: r²SCAN) used 5.9 vCPU-minutes.", "Of these, the runs added for the analysis of the band edges (methods run: r²SCAN) used 5.3 vCPU-minutes.", "A calculation may also rest on runs that weren't added for it."]}}